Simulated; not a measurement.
{"formula": "In3Ga4Sn2", "space_group": "P-1", "property": "Bader charges", "method": {"name": "r²SCAN, with Bader's analysis of the density", "program": "our DFT code", "known_error": "In our tests on over 100 crystals, our DFT code's and VASP's mean charges of an element differed by 0.01 e in the median, and by about 0.3 e at most, in perchlorates, where our DFT code's match a calculation with all the electrons."}, "notes": ["Sites are numbered by element in the order of the structure's list, and are given only where an element's atoms differ by 0.05 e or more.", "A Bader charge is not an oxidation state: in a salt it's usually smaller, and in an alloy it also counts how the atoms share the space.", "Our own script averages the atoms' charges, and gives any maximum of the density on a bond between two like atoms of a non-metal or metalloid to those atoms.", "Electrons between the atoms, as in an electride, count as an atom's unless the density has a maximum there.", "The values leave out spin–orbit coupling.", "The remaining notes are on the crystal's structure and ground state.", "r²SCAN puts grey tin, the reference for Sn, about 0.1 eV per atom too far below white tin, the metal (against the real difference in Mehl et al., arXiv:2010.07168). So a metal's formation energy can be about 0.1 eV too high for each Sn atom, as our fit to measured intermetallics also finds, with a wide scatter. That changes its energy above the hull only where elemental Sn is a competing phase."], "caution": "The crystal's structure or ground state is in some doubt; see the notes after the results.", "structure": {"cell": {"a": 5.126, "b": 6.464, "c": 8.244, "alpha": 113.73, "beta": 99.34, "gamma": 111.81}, "sites": [["In", "1a", 0, 0, 0], ["In", "2i", 0.455, 1.0206, 0.783], ["Ga", "2i", 0.1325, 0.2454, 0.581], ["Ga", "2i", 0.194, 0.423, 0.938], ["Sn", "2i", 0.2463, 0.5214, 0.3699]], "relaxed_in": "r²SCAN", "starting_structure": "a calculated one from the Alexandria database"}, "values": {"mean_charges_e": {"In": 0.12, "Ga": -0.09, "Sn": 0.01}, "charges_of_unlike_sites_e": {"In1": -0.01, "In2": 0.19}, "mean_basin_volumes_Å3": {"In": 26.2, "Ga": 20.7, "Sn": 27.2}}, "ground_state": {"method": "r²SCAN", "program": "our DFT code", "energy_above_hull_meV_per_atom": 101, "magnetic_order": "none"}, "notes_on_the_results": {"notes": ["The remaining notes are on the crystal's structure and ground state.", "The crystal's relaxation moved far from the starting structure.", "Started from a learned potential's guess instead, DFT relaxes the crystal into another form, with space group P-1 and 23.32 Å³ per atom, which is 4 meV per atom lower."]}, "run_times": {"this_property": ["Our DFT code, r²SCAN single point with Bader charges (9 atoms, 432 k-points): 24 s on 16 vCPUs (AMD EPYC)."]}}